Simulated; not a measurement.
{"formula": "PbVOF5", "space_group": "Pbcm", "property": "refractive index and optical absorption", "method": {"name": "r²SCAN by independent particles, moved to HSE06's gap, without excitons, local fields, phonons or spin–orbit coupling", "program": "dft", "known_error": "In our tests on 54 crystals with direct gaps over 1.2 eV, it missed the refractive index measured below the gap by 3% on average, while Abbe numbers were about a quarter too high, and absorption near the edge was often only half the measured."}, "notes": ["If p, d or f levels of Pb form a band edge, spin–orbit coupling mixes them, which can brighten a weak or forbidden transition, though not one that parity forbids, and can shrink the spread between polarisations.", "The onsets share the error of HSE06's gap. In our tests on 25 oxides of early transition metals to which it gave 2 to 4 eV, HSE06 missed the measured gap, mostly an edge of absorption, by 0.4 eV on average, and was usually too wide.", "In our tests on five halides of Tl or Pb, HSE06's gap with the coupling was 0.4 to 1.0 eV narrower than the measured one.", "The remaining notes are on the crystal's structure and ground state.", "In our tests on thirteen oxides of pentavalent V, the gap in r²SCAN was from 13% narrower than the measured one to 30% wider, and more often wider."], "values": {"refractive_index_at_long_wavelengths": 1.82, "electronic_permittivity": 3.3, "refractive_index_at_589_nm": 1.86, "refractive_index_at_589_nm_by_polarisation": {"along a": 1.88, "along b": 1.86, "along c": 1.83}, "birefringence_at_long_wavelengths": 0.049, "birefringence_at_589_nm": 0.053, "abbe_number": 29, "onset_of_direct_absorption_at_1_per_μm_eV": 3.85, "onset_above_band_gap_eV": 0.2, "onset_of_direct_absorption_at_10_per_μm_eV": 5.06, "direct_absorption_at_589_nm_per_μm": 0, "efficiency_of_an_ideal_solar_cell_0.5_μm_thick_by_direct_absorption_percent": 0.3}, "structure": {"cell": {"a": 4.858, "b": 9.795, "c": 9.361}, "sites": [["Pb", "4c", 0.029, 0.25, 0], ["V", "4d", 0.4043, 0.5485, 0.25], ["O", "4d", 0.3486, 0.9459, 0.25], ["F", "4d", 0.0581, 0.6857, 0.25], ["F", "8e", 0.1915, 0.0314, 0.6106], ["F", "8e", 0.479, 0.1695, 0.1128]], "relaxed_in": "r²SCAN", "starting_structure": "a calculated one from the Materials Project"}, "ground_state": {"method": "r²SCAN", "program": "dft", "energy_above_hull_meV_per_atom": 0, "magnetic_order": "none"}, "notes_on_the_results": {"notes": ["Every transition is moved up by 1.30 eV, which makes the least direct gap 3.65 eV, as in HSE06. That is also its band gap.", "The transition across r²SCAN's least direct gap, at Γ, is weak: its Kane energy 2|p|²/m is 0.04 eV, as a mean over polarisations (0.00 along a, 0.00 along b and 0.13 along c). The first transition at that point whose mean Kane energy is 1 eV or more lies 2.59 eV higher.", "Some polarisation reaches 1 per μm at 3.71 eV, and at 4.36 eV all of them do, a spread of 0.65 eV. By axis, it is first reached at 4.36 eV along a, 4.19 eV along b and 3.71 eV along c. In between, the strongest absorption falls back to 1.4 per μm, at 4.35 eV.", "Up to 11 eV, the mean ε₂, smoothed by 0.1 eV, has peaks of 5.4 at 6.4 eV, 2.1 at 7.5 eV and 6.0 at 9.2 eV."]}, "run_times": {"this_property": ["HSE06 single point with band energies (32 atoms, 45 k-points, bands at 7 k-points): 49 s on 16 vCPUs (AMD EPYC).", "r²SCAN single point with independent-particle optics (32 atoms, 40 k-points, 20-point k-mesh for the optics, 252 bands, k·p interpolation between the k-points): 2.7 min on 4 vCPUs (AMD EPYC).", "r²SCAN single point with independent-particle optics (32 atoms, 40 k-points, 1 k-point for the optics, 66 empty bands): 54 s on 4 vCPUs (AMD EPYC).", "Together these used 27 vCPU-minutes."]}}